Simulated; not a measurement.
{"title": "Ligand exchange on a hydrogen-ended face, on 4H-SiC(0001), with one H on each top Si atom: SiMe₃(NMe₂) binds at Si–H and loses NMe₂ as HNMe₂", "sort": "ligand exchange on a hydrogen-ended face", "process": "Steps of this sort occur in an inhibitor's adsorption for area-selective deposition. These molecules and this surface are one of many combinations that were calculated for comparison, and need not be a working process.", "equation": "Si–H* + SiMe₃(NMe₂) → Si–SiMe₃* + HNMe₂", "notation": "A star marks what is bound to the surface. Me is methyl and NMe₂ is dimethylamido.", "surface": "4H-SiC(0001), with one H on each top Si atom", "molecules": ["SiMe₃(NMe₂), (dimethylamino)trimethylsilane (DMATMS)", "HNMe₂, dimethylamine"], "series": [{"series": "on several surfaces: SiMe₃(NMe₂) binds at X–H and loses NMe₂ as HNMe₂", "what_changes": "the surface", "here": "4H-SiC(0001), with one H on each top Si atom"}], "method": {"slab": "The slab was cut from the bulk crystal, with 4 bilayers and an H-capped back. The lowest bilayer and its H are held. The cell has r²SCAN+rVV10's own lattice constants. It ends on a hexagonally stacked bilayer, which is one of this polytype's two sorts of terrace. For this record DFT relaxed all but the 36 held atoms of the slab's 120 (Si₄₈C₄₈H₂₄), in a periodic cell of 10.65 by 10.65 Å at 120° (0.98 nm²) that is 30 Å high.", "dft": "Plane-wave PAW DFT in our DFT code, with a cutoff of 510 eV (around which the plane waves fade out), the Γ point alone, Gaussian smearing of 0.01 eV and a dipole correction. Each gas is one molecule in a box, at the same cutoff. Structures were converged on r²SCAN+rVV10's own forces, to 0.03 eV/Å unless a doubt says otherwise, by our optimiser, in which a learned potential only chooses the next point. Each energy is then a single point with a search for lower electronic states, magnetic ones included. The values in HSE06-D3(BJ), rev-vdW-DF2, RPBE and ωB97M-V are such single points on r²SCAN+rVV10's structures, and not those methods' own minima or saddles. RPBE has no dispersion term, so can put a state that dispersion binds, as it does a large adsorbed molecule, far too high.", "search": "Paths were searched with the potential PET-MAD (PET-MAD-S 1.6, learned from r²SCAN without spin), with D3(BJ) added. From 1 choice of reacting atoms it relaxed 209 poses with the bonds half made, tried to climb from 21 of them to saddles, and drove the bonds from 52 other starts, and found 4 paths, repeats included. A second learned potential made 130 further searches for saddles and relaxed 200 poses of the adsorbed gas. The path that is given began as the second potential's proposal. 3 of the lowest paths were then tried in DFT. The record gives one that runs downhill from the gas if there is one, and otherwise the lowest, preferring those without side reactions. Each saddle has a negative curvature in DFT, and was followed down on both sides. A lower path, or another reaction altogether, may exist. Any barrier between the gas and the path's start wasn't searched for in DFT.", "clusters": "A value “on a cluster” is the slab's in ωB97M-V, plus the named method's less ωB97M-V's on C8H25NSi2, which is cut from each structure around the reacting atoms, with H on its 9 cut bonds. A gas is its own cluster. Those runs are our DFT code's, all-electron and scalar-relativistic, with the functionals in x2c-TZVPPall with added diffuse functions, and with no counterpoise correction. CCSD(T) is on restricted Hartree–Fock orbitals, with a frozen core and frozen natural orbitals, in x2c-TZVPPall, and MP2 adds the step to x2c-QZVPPall with diffuse functions, without extrapolating. Whatever the cluster leaves out, such as most of a molecule's binding by dispersion, stays the hybrid's. As a test of the cut, the change from r²SCAN+rVV10 to ωB97M-V in the barrier differs by 0.07 eV between cluster and slab, or 3% of that value.", "zero_point_terms": "They are harmonic, from the vibrations of 12 atoms at and around the reacting bonds, with all the others held. Each is for r²SCAN+rVV10's own states, and needn't suit a method whose value is between others. None is given for a value whose free molecule isn't wholly among those atoms. ", "warnings": "The optimiser's points go through the program's interface for dynamics, which can warn of a trajectory's energy whenever the search jumps to an unrelated structure. A real change of electronic state at a given structure shows against its single point, and is then listed as a doubt."}, "known_errors": ["This sort of step hasn't been checked against measurements. Where 17 of our saddles' energies from the gas were set against experiments, mostly for small molecules on silicon and metals, r²SCAN+rVV10 was off by 0.38 eV on average (70% of their mean size), and too low in 16. On the same structures the error was 0.30 eV (55%) in rev-vdW-DF2, 0.28 eV (51%) in RPBE.", "In 97 random steps of this kind, searched with one potential, a second search with twice the tries found a path more than 0.1 eV lower, or one with no barrier, in 16, where barriers averaged 0.9 eV. Three slower ones hadn't ended, and neither search can find a mechanism that wasn't among its routes.", "On our structures, mostly of non-metals, VASP's single points repeated 133 of r²SCAN+rVV10's barriers to 0.008 eV on average (1% of their mean size), and 159 reaction energies to 0.012 eV (1%). A finer k-mesh moved such values by under 0.01 eV on average (under 1%), and by 0.17 eV at most.", "Energies are electronic ones, extrapolated to no smearing, with no zero-point, thermal or entropy terms and no spin–orbit coupling. They hold for this slab and coverage, and the slab's size wasn't varied for this case."], "reacting_bonds": {"site_and_mechanism": "at a SiH bonded to three C, with that group's own hydrogen", "bonds_to_form": ["H119–N135", "Si121–Si95"], "bonds_to_break": ["Si95–H119"], "bonds_free_to_break_or_stay": ["Si121–N135"]}, "outcome": "One saddle was found on the path.", "values": [{"quantity": "barrier", "definition": "The energy of the saddle less that of the path's start.", "eV": {"r²SCAN+rVV10": 2.74, "CCSD(T) on a cluster": 2.79, "HSE06-D3(BJ)": 2.71, "rev-vdW-DF2": 2.61, "RPBE": 3.14, "ωB97M-V": 2.89}, "agreement": "The slab's 4 methods with dispersion span 0.28 eV, or 10% of r²SCAN+rVV10's value.", "zero_point_term_to_add_eV": {"r²SCAN+rVV10": 0.06}}, {"quantity": "saddle's energy from the gas", "definition": "The energy of the saddle less that of the reactants apart. It's negative where the saddle lies below the gas's level.", "eV": {"r²SCAN+rVV10": 2.33, "CCSD(T) on a cluster": 2.27, "HSE06-D3(BJ)": 2.16, "rev-vdW-DF2": 2.2, "RPBE": 3.38, "ωB97M-V": 2.36}, "agreement": "The slab's 4 methods with dispersion agree on the sign, and span 0.20 eV, or 9% of r²SCAN+rVV10's value. RPBE, without dispersion, has the same sign as r²SCAN+rVV10."}, {"quantity": "reverse barrier", "definition": "The energy of the saddle less that of the path's end.", "eV": {"r²SCAN+rVV10": 1.8, "CCSD(T) on a cluster": 1.9, "HSE06-D3(BJ)": 1.99, "rev-vdW-DF2": 1.73, "RPBE": 1.92, "ωB97M-V": 1.93}, "agreement": "The slab's 4 methods with dispersion span 0.26 eV, or 14% of r²SCAN+rVV10's value.", "zero_point_term_to_add_eV": {"r²SCAN+rVV10": -0.02}}, {"quantity": "largest rise", "definition": "Each method's own largest rise from one state to a later one, between the reactants and the products, among the states that it calculated. In r²SCAN+rVV10 it's from the path's start to the saddle.", "eV": {"r²SCAN+rVV10": 2.74, "CCSD(T) on a cluster": 2.79, "HSE06-D3(BJ)": 2.71, "rev-vdW-DF2": 2.61, "RPBE": 3.38, "ωB97M-V": 2.89}, "agreement": "The slab's 4 methods with dispersion span 0.28 eV, or 10% of r²SCAN+rVV10's value.", "zero_point_term_to_add_eV": {"r²SCAN+rVV10": 0.06}}, {"quantity": "adsorption energy", "definition": "The energy of the path's start less that of the reactants apart. It's negative where the gas binds, before it reacts. Only places near the reacting sites were searched.", "eV": {"r²SCAN+rVV10": -0.41, "CCSD(T) on a cluster": -0.52, "HSE06-D3(BJ)": -0.56, "rev-vdW-DF2": -0.41, "RPBE": 0.24, "ωB97M-V": -0.52}, "agreement": "The slab's 4 methods with dispersion agree on the sign, and span 0.15 eV, or 37% of r²SCAN+rVV10's value. RPBE, without dispersion, has the opposite sign to r²SCAN+rVV10."}, {"quantity": "reaction energy", "definition": "The energy of the products apart less that of the reactants apart. It's negative where the step releases energy. The surface after was relaxed from this path's end, and may not be in its lowest form.", "eV": {"r²SCAN+rVV10": 0.83, "CCSD(T) on a cluster": 0.71, "HSE06-D3(BJ)": 0.52, "rev-vdW-DF2": 0.76, "RPBE": 1.22, "ωB97M-V": 0.78}, "agreement": "The slab's 4 methods with dispersion agree on the sign, and span 0.31 eV, or 37% of r²SCAN+rVV10's value. RPBE, without dispersion, has the same sign as r²SCAN+rVV10."}, {"quantity": "reaction energy before anything leaves", "definition": "The energy of the path's end less that of the reactants apart.", "eV": {"r²SCAN+rVV10": 0.53, "CCSD(T) on a cluster": 0.36, "HSE06-D3(BJ)": 0.17, "rev-vdW-DF2": 0.47, "RPBE": 1.46, "ωB97M-V": 0.43}, "agreement": "The slab's 4 methods with dispersion agree on the sign, and span 0.36 eV, or 68% of r²SCAN+rVV10's value. RPBE, without dispersion, has the same sign as r²SCAN+rVV10."}, {"quantity": "desorption energy of what leaves", "definition": "The energy of the products apart less that of the path's end. It includes the surface's relaxation afterwards, and no barrier to it was searched for.", "eV": {"r²SCAN+rVV10": 0.3, "CCSD(T) on a cluster": 0.35, "HSE06-D3(BJ)": 0.35, "rev-vdW-DF2": 0.29, "RPBE": -0.24, "ωB97M-V": 0.35}, "agreement": "The slab's 4 methods with dispersion agree on the sign, and span 0.06 eV, or 20% of r²SCAN+rVV10's value. RPBE, without dispersion, has the opposite sign to r²SCAN+rVV10."}], "notes": ["A separate search over sites and conformers found no product of this equation alone that lies more than 0.05 eV below this path's.", "No rate is given, since the barrier or the vibrations that were calculated don't support one."], "states": {"about": "All of these are r²SCAN+rVV10's, unless a key names another method. An atom's number is its place in the cell, and a bonded neighbour is any atom within about 1.3 times the sum of the covalent radii, which at a saddle can be a mere contact. Energies count from the surface before the step, with any arriving gas far away. An imaginary wavenumber is from DFT's curvature along a direction that the optimiser's model gave, so its size is a lower limit. Stiff vibrations are the harmonic ones above 1300 cm⁻¹, of the atoms around the reacting bonds alone. A slab's gap and edges are those of the whole thin slab at its k-points, surface states and underside included, so they aren't the material's own. Where a molecule has no bound empty level, its LUMO is a state of its box. The dipole is the whole cell's, and is positive where its positive end is on top.", "in_order": [{"state": "the surface before the step", "is": "a minimum", "lengths_Å": {"Si95–H119": 1.49}, "stiff_vibrations_per_cm": [2177], "bonded_neighbours_Å": {"Si95": "H119 1.49, C80 1.88, C79 1.88, C83 1.88", "H119": "Si95 1.49"}, "bader_charges_e": {"Si95": 2.87, "H119": -0.69}, "gap_eV": {"r²SCAN+rVV10": 2.84, "HSE06-D3(BJ)": 3.43}, "band_edges_from_the_vacuum_eV": {"r²SCAN+rVV10": {"highest_filled": -6.14, "lowest_empty": -3.3}, "HSE06-D3(BJ)": {"highest_filled": -6.51, "lowest_empty": -3.08}}, "dipole_e_Å": -1.05}, {"state": "the arriving gas", "is": "a molecule of SiC₅H₁₅N", "lengths_Å": {"Si121–N135": 1.73}, "bonded_neighbours_Å": {"Si121": "N135 1.73, C126 1.87, C122 1.87, C130 1.88", "N135": "C136 1.45, C134 1.45, Si121 1.73"}, "bader_charges_e": {"Si121": 3.02, "N135": -1.51}, "homo_lumo_gap_eV": {"r²SCAN+rVV10": 4.76, "HSE06-D3(BJ)": 5.12}}, {"state": "the path's start", "is": "a minimum", "energy_eV": -0.41, "lengths_Å": {"H119–N135": 2.73, "Si121–Si95": 5.38, "Si95–H119": 1.49, "Si121–N135": 1.74}, "stiff_vibrations_per_cm": [2207], "bonded_neighbours_Å": {"Si95": "H119 1.49, C83 1.88, C79 1.88, C80 1.88", "H119": "Si95 1.49", "Si121": "N135 1.74, C122 1.87, C126 1.87, C130 1.88", "N135": "C136 1.45, C134 1.45, Si121 1.74"}, "bader_charges_e": {"Si95": 2.87, "H119": -0.68, "Si121": 3.01, "N135": -1.5, "sum over the atoms from the gas": -0.01}, "gap_eV": {"r²SCAN+rVV10": 1.92, "HSE06-D3(BJ)": 2.8}, "dipole_e_Å": -0.97}, {"state": "the saddle", "is": "a saddle", "energy_eV": 2.33, "lengths_Å": {"H119–N135": 1.02, "Si121–Si95": 3.16, "Si95–H119": 3.04, "Si121–N135": 2.26}, "angles_deg": {"Si95–H119–N135": 121, "Si121–N135–H119": 103, "H119–Si95–Si121": 51, "N135–Si121–Si95": 84}, "imaginary_wavenumber_per_cm": 100, "stiff_vibrations_per_cm": [1424, 3448], "bonded_neighbours_Å": {"Si95": "C79 1.94, C83 1.95, C80 1.95", "H119": "N135 1.02", "Si121": "C126 1.88, C122 1.91, C130 1.91, N135 2.26", "N135": "H119 1.02, C136 1.47, C134 1.48, Si121 2.26"}, "bader_charges_e": {"Si95": 1.81, "H119": 0.39, "Si121": 2.45, "N135": -1.13}, "gap_eV": {"r²SCAN+rVV10": 2.33, "HSE06-D3(BJ)": 2.83}, "dipole_e_Å": -0.54}, {"state": "the path's end", "is": "a minimum", "energy_eV": 0.53, "lengths_Å": {"H119–N135": 1.01, "Si121–Si95": 2.49, "Si95–H119": 5.03, "Si121–N135": 4.66}, "stiff_vibrations_per_cm": [1477, 3483], "bonded_neighbours_Å": {"Si95": "C79 1.91, C83 1.91, C80 1.91, Si121 2.49", "H119": "N135 1.01", "Si121": "C130 1.88, C126 1.88, C122 1.88, Si95 2.49", "N135": "H119 1.01, C136 1.45, C134 1.45"}, "bader_charges_e": {"Si95": 2.0, "H119": 0.33, "Si121": 2.27, "N135": -1.03}, "gap_eV": {"r²SCAN+rVV10": 2.28, "HSE06-D3(BJ)": 3.2}, "dipole_e_Å": -0.94}, {"state": "the surface after the step", "is": "a minimum", "lengths_Å": {"Si121–Si95": 2.49}, "bonded_neighbours_Å": {"Si95": "C79 1.91, C83 1.91, C80 1.91, Si121 2.49", "Si121": "C122 1.88, C126 1.88, C130 1.88, Si95 2.49"}, "bader_charges_e": {"Si95": 2.01, "Si121": 2.26}, "gap_eV": {"r²SCAN+rVV10": 2.83, "HSE06-D3(BJ)": 3.42}, "band_edges_from_the_vacuum_eV": {"r²SCAN+rVV10": {"highest_filled": -5.78, "lowest_empty": -2.95}, "HSE06-D3(BJ)": {"highest_filled": -6.18, "lowest_empty": -2.76}}, "dipole_e_Å": -0.85}, {"state": "the leaving gas", "is": "a molecule of C₂H₇N", "lengths_Å": {"H119–N135": 1.01}, "stiff_vibrations_per_cm": [1477, 3516], "bonded_neighbours_Å": {"H119": "N135 1.01", "N135": "H119 1.01, C134 1.45, C136 1.45"}, "bader_charges_e": {"H119": 0.34, "N135": -1.03}, "homo_lumo_gap_eV": {"r²SCAN+rVV10": 5.15, "HSE06-D3(BJ)": 5.61}}]}, "structures": {"about": "Positions in Å of the reacting groups and the atoms that hold them, with the vacuum along +z. The slab is periodic in its plane, so two bonded atoms may be printed a cell apart. The minima and saddles are r²SCAN+rVV10's.", "the path's start": "C79 4.44 4.61 14.66; C80 4.44 7.69 14.66; C83 7.10 6.15 14.65; Si95 5.33 6.15 15.28; H119 5.34 6.14 16.76; Si121 7.33 4.99 20.13; C122 7.35 3.20 19.57; H123 7.23 3.12 18.49; H124 8.31 2.74 19.84; H125 6.56 2.61 20.05; C126 8.88 5.88 19.59; H127 9.00 6.84 20.09; H128 8.88 6.06 18.51; H129 9.76 5.28 19.83; C130 7.24 5.03 22.00; H131 7.21 6.05 22.38; H132 8.10 4.53 22.46; H133 6.34 4.52 22.37; C134 4.66 5.14 19.47; N135 5.96 5.77 19.39; C136 5.85 7.22 19.47; H137 4.74 4.06 19.35; H138 4.00 5.51 18.68; H139 4.14 5.33 20.43; H140 6.82 7.69 19.34; H141 5.43 7.56 20.43; H142 5.19 7.59 18.68", "the saddle": "C79 4.44 4.62 14.70; C80 4.44 7.68 14.70; C83 7.09 6.15 14.71; Si95 5.32 6.14 15.52; H119 4.17 8.01 17.62; Si121 5.54 5.96 18.66; C122 6.20 4.17 18.60; H123 6.78 3.86 17.74; H124 6.86 4.13 19.48; H125 5.40 3.44 18.75; C126 7.09 6.95 19.06; H127 7.13 7.98 18.71; H128 7.95 6.43 18.64; H129 7.21 6.96 20.15; C130 4.60 5.60 20.29; H131 4.41 6.47 20.92; H132 5.23 4.91 20.86; H133 3.65 5.09 20.13; C134 2.78 7.47 19.00; N135 4.17 7.76 18.61; C136 4.67 8.92 19.37; H137 2.44 6.55 18.53; H138 2.12 8.29 18.70; H139 2.73 7.36 20.08; H140 5.58 9.30 18.92; H141 4.87 8.62 20.40; H142 3.92 9.72 19.37", "the path's end": "C79 4.44 4.61 14.69; C80 4.44 7.68 14.69; C83 7.10 6.15 14.69; Si95 5.33 6.15 15.42; H119 3.73 9.91 18.35; Si121 5.32 6.12 17.92; C122 5.66 4.44 18.69; H123 6.56 3.94 18.33; H124 5.81 4.65 19.76; H125 4.82 3.76 18.60; C126 6.61 7.24 18.72; H127 6.59 8.28 18.38; H128 7.62 6.86 18.62; H129 6.35 7.24 19.78; C130 3.71 6.65 18.72; H131 3.58 7.73 18.70; H132 3.81 6.36 19.77; H133 2.81 6.17 18.33; C134 2.05 10.07 19.47; N135 3.49 10.17 19.30; C136 3.97 11.53 19.54; H137 1.72 9.06 19.23; H138 1.47 10.78 18.85; H139 1.80 10.26 20.52; H140 5.04 11.58 19.35; H141 3.79 11.79 20.58; H142 3.47 12.29 18.90"}, "run_times": ["search for the step's paths with the learned potential PET-MAD and D3(BJ) (142 atoms): 6,256 s on 16 vCPUs (Intel Xeon).", "first guesses at the step's saddles with the learned potential PET-MAD and D3(BJ) (142 atoms): 536 s on 16 vCPUs (AMD EPYC).", "searches for saddles and their ends with a learned potential, and not DFT, 3 runs (142 atoms): 12 to 302 s each on one shared H100.", "turning groups about their bonds, with no energies: 4 s on 4 vCPUs (AMD EPYC).", "relaxations with a learned potential, and not DFT, 2 runs (132 to 142 atoms): 39 to 41 s each on one shared H100.", "checks of the proposed structures with the learned potential PET-MAD and D3(BJ), 2 runs (142 atoms): 71 to 89 s each on 8 vCPUs (AMD EPYC).", "r²SCAN+rVV10 relaxation in our DFT code, with the learned potential PET-MAD choosing the steps, 9 runs (120 to 142 atoms): 40 to 130 s each on 16 vCPUs (AMD EPYC).", "r²SCAN+rVV10 single point in our DFT code, with a search for lower electronic states, 12 runs (120 to 142 atoms): 44 to 99 s each on 16 vCPUs (AMD EPYC).", "r²SCAN+rVV10 relaxation of a molecule in our DFT code, with the learned potential PET-MAD choosing the steps, 3 runs (10 to 22 atoms): 27 to 42 s each on 8 vCPUs (AMD EPYC, Intel Xeon).", "r²SCAN+rVV10 single point of a molecule in our DFT code, with a search for lower electronic states, 3 runs (10 to 22 atoms): 24 to 52 s each on 8 vCPUs (AMD EPYC, Intel Xeon).", "r²SCAN+rVV10 search for saddles and their ends in our DFT code, with the learned potential PET-MAD choosing the steps (142 atoms): 687 s on 16 vCPUs (AMD EPYC).", "search for the lowest product with the learned potential PET-MAD and D3(BJ) (142 atoms): 864 s on 16 vCPUs (AMD EPYC).", "rev-vdW-DF2 single point of a molecule in our DFT code, with a search for lower electronic states, 2 runs (10 to 22 atoms): 20 to 24 s each on 8 vCPUs (AMD EPYC).", "RPBE single point of a molecule in our DFT code, with a search for lower electronic states, 2 runs (10 to 22 atoms): 12 to 21 s each on 8 vCPUs (AMD EPYC).", "HSE06-D3(BJ) single point of a molecule in our DFT code, with a search for lower electronic states (22 atoms): 12 s on one H200.", "ωB97M-V single point of a molecule in our DFT code, with a search for lower electronic states (22 atoms): 13 s on one H200.", "HSE06-D3(BJ) single point of a molecule in our DFT code, with a search for lower electronic states (10 atoms): 24 s on 8 vCPUs (AMD EPYC).", "ωB97M-V single point of a molecule in our DFT code, with a search for lower electronic states (10 atoms): 56 s on 8 vCPUs (AMD EPYC).", "rev-vdW-DF2 single point in our DFT code, with a search for lower electronic states (120 atoms): 42 s on 16 vCPUs (AMD EPYC).", "RPBE single point in our DFT code, with a search for lower electronic states (120 atoms): 68 s on 16 vCPUs (Intel Xeon).", "HSE06-D3(BJ) single point in our DFT code, with a search for lower electronic states (120 atoms): 12 s on one H200.", "ωB97M-V single point in our DFT code, with a search for lower electronic states (120 atoms): 18 s on one H200.", "rev-vdW-DF2 single points on 4 structures in our DFT code, with a search for lower electronic states (142 atoms): 197 s on 16 vCPUs (AMD EPYC).", "RPBE single points on 4 structures in our DFT code, with a search for lower electronic states (142 atoms): 128 s on 16 vCPUs (AMD EPYC).", "HSE06-D3(BJ) single points on 4 structures in our DFT code, with a search for lower electronic states (142 atoms): 43 s on one H200.", "ωB97M-V single points on 4 structures in our DFT code, with a search for lower electronic states (142 atoms): 89 s on one H200.", "r²SCAN+rVV10 force constants by finite differences in our DFT code, 5 runs (120 to 142 atoms): 199 to 693 s each on 16 vCPUs (AMD EPYC, Intel Xeon).", "r²SCAN+rVV10 force constants by finite differences in our DFT code, 2 runs (10 to 22 atoms): 82 to 260 s each on 8 vCPUs (AMD EPYC).", "single points of a molecule or a capped cluster in HSE06-D3(BJ), ωB97M-V, r²SCAN+rVV10, in a triple-zeta basis, in our DFT code, 7 runs (10 to 36 atoms): 6 to 49 s each on 8 vCPUs (AMD EPYC).", "CCSD(T) of a molecule or a capped cluster in a triple-zeta basis, with MP2 in a quadruple-zeta one, in our DFT code, 2 runs (10 to 14 atoms): 18 to 62 s each on 8 vCPUs (AMD EPYC, Intel Xeon).", "CCSD(T) of a molecule or a capped cluster in a triple-zeta basis, with MP2 in a quadruple-zeta one, in our DFT code, 2 runs (22 to 26 atoms): 127 to 214 s each on 16 vCPUs (AMD EPYC).", "CCSD(T) of a molecule or a capped cluster in a triple-zeta basis, with MP2 in a quadruple-zeta one, in our DFT code, 3 runs (36 atoms): 268 to 767 s each on 32 vCPUs (AMD EPYC, Intel Xeon)."]}